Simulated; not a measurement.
{"title": "Solution and diffusion of C in amorphous W₄N", "host": "amorphous W₄N", "guest": "C", "method": "Plane-wave PAW DFT in VASP 6.6.1, as means over periodic cells of 100 to 120 atoms that learned potentials quenched. The learned potential PET-MAD-S 1.6 mapped the guest's sites and hops. r²SCAN chose among them, and relaxed the lowest site and the highest saddle. PBEsol and RPBE are single points on those structures, scaled to their own volumes of the host, and may themselves prefer others. The searches, relaxations and vibrations used 400 eV, the k-point (¼, ¼, ¼), Gaussian smearing of 0.15 eV and, for most elements, cheaper PAW files. The final single points used 500 eV, a shifted 2×2×2 mesh and smearing of 0.1 eV, extrapolated to none, with the files C_GW_new, N_GW_new, W_sv. Atoms were moved without spin. r²SCAN's final run was repeated from starting moments for the glass alone, and for another structure if that or a rough test of its own gained over 0.01 eV. The lower counts, and the other methods have no spin. r²SCAN favours moments, so a few μB in a cell needn't mean that the real glass is magnetic. The potential's own forces on the glass alone were subtracted from it, and we added weak springs against the glass's rearrangements, which it puts too low. Sites and tops were ranked by DFT's single points, less the potential's estimate of their further relaxation, and it also chose the steps of DFT's relaxations. The highest saddle was converged on DFT's forces, has a negative curvature along its mode, and was relaxed to both sides. The energies of the other sites and tops are r²SCAN's single points at structures that the potential relaxed, and so are too high, and can lie over the converged saddle. The chain's neighbours and jumps are all the potential's, and its sample of places is spread evenly over the potential's ranking.", "lab_check": "This sort of case hasn't been checked against measurements. For H in metallic glasses, the same calculation mostly gave barriers that were too high, by 30 to 80%, and too low a D.", "known_errors": "Six cells with H, O or F were repeated in r²SCAN in four ways: on a 3×3×3 mesh, at 600 eV with more exact PAW files, relaxed on the final settings, and in a second program (our DFT code). The activation energy of diffusion moved by at most 0.08 eV or 6%, and the solution energy by at most 0.03 eV or 14% for H, and 0.11 eV or 3% for O and F. The search can err by more. A harder map, from another seed, changed neither energy in three cells with H. In six with O or F it left the solution energy alone, and changed the activation energy by −7 to +3%, or once by −13% through a fall of the glass's own. In three with Cl it moved the solution energy by −0.9 to +0.2 eV (up to 70%), and the activation energy by −8 to +39%. Relaxing four more sites in DFT gave a lower total energy in 2 of 12 cells with O or F, by 8 and 24% of the activation energy, perhaps through falls of the glass's own. No other guest had these tests. They came before a further search, with the guest in each host atom's place, which a cell names if it had it. Between the cells of one glass, the activation energy of diffusion has a standard deviation of about 15%. The solution energy's is 0.06 eV for H in alloys and 0.2 eV in nitrides and carbides (of a typical 0.4 eV), 0.2 to 0.3 eV for N, O and F (about 10%), 0.3 to 0.4 eV for B, C and Cl (35 to 50%), and 0.2, 0.45 and 0.7 eV for He, S and Ar (about 20%). Br's is 0.7 eV, as large as its typical value. A smaller difference between two hosts may be chance.", "the_host": {"cells": "3 periodic cells with no surface, chosen from four or five for a low energy and no strong Bragg peak, though so small a cell can be partly ordered or demixed. Learned potentials quenched them from the melt (NEP89, under 1 GPa, at about 200 and 600 K/ps; PET-MAD-S 1.6 at about 1000 K/ps), with springs to keep hot anions from pairing. The learned PET-MAD-S 1.6 annealed each briefly and kept whichever of 550 or more local disturbances, swaps of unlike atoms among them, lowered it, and r²SCAN relaxed it to about zero stress, in our DFT code, which also gave its density and modulus. Such a glass can still settle further, and a deposited film can be more porous, less pure or crystalline.", "atoms_in_a_cell": {"N": 20, "W": 80}, "density_g_cm3": 17.42, "rough_bulk_modulus_GPa": 300.0}, "definitions": "The guest is one added, neutral atom in a cell of fixed size. No atom is taken out, so a slow reaction with the film could end lower. Its solution energy is that of the lowest site found, over the glass and one atom's share of diamond, in the same method. The activation energy of permeation is that of the highest saddle on the lowest chain of hops found that repeats without end, in whichever direction is easiest, from the same zero, and can be negative. That of diffusion is the difference of the two. Both are for a dilute guest that has found the lowest site, with no pores, surfaces or other guests, and none of the three includes vibrations. A chain restores the glass once in each period, so any easier way that leaves it changed, as by trading places with its atoms, is missed. Sites at which the potential shows that the glass has had a fall of its own aren't used. Where DFT still finds that the glass's moves at the site or the saddle lower it without the guest, that energy counts from the lower glass. The guest's own damage can hide such a fall, and none is taken out of the total energies of the chain and the other places. Vibrations are the guest's own, harmonic, with the host held, and at the saddle the two highest count. All three can be real there, since the unstable mode also moves the host. A zero-point term is to be added to its energy. D can be off by several orders of magnitude, and by most when cold. It's the chain's mean squared jump times the quantum harmonic rate from the lowest site over the highest saddle, with no tunnelling, no other sites filled and no other saddles. Its mean over the cells is geometric. A partial volume comes from the rise in pressure and the host's rough bulk modulus, and so does the estimated change at a relaxed volume, which isn't included in any value. Neighbours are at most 15% farther than the nearest atom, or 28% once each distance is divided by the sum of the two covalent radii. atoms_near gives the x, y and z from the guest, in Å, of the atoms within 3.4 Å. Charges are Bader's.", "means_over_the_cells": {"solution_energy_eV": {"r²SCAN": -0.84, "PBEsol": -0.93, "RPBE": -0.77}, "activation_energy_of_permeation_eV": {"r²SCAN": 1.57, "PBEsol": 1.54, "RPBE": 1.49}, "activation_energy_of_diffusion_eV": {"r²SCAN": 2.41, "PBEsol": 2.47, "RPBE": 2.26}, "zero-point_terms_eV": {"r²SCAN": {"activation_energy_of_diffusion": -0.02}}, "log10_of_D_in_m²_per_s": {"25 °C": {"r²SCAN": -47.3, "PBEsol": -48.3, "RPBE": -44.7, "spread": 3.6}, "100 °C": {"r²SCAN": -39.1, "PBEsol": -39.9, "RPBE": -37.1, "spread": 2.9}, "400 °C": {"r²SCAN": -24.6, "PBEsol": -25.0, "RPBE": -23.5, "spread": 1.6}}}, "methods_agree_on_the_sign_of": {"solution_energy": true, "activation_energy_of_permeation": true}, "methods'_spread_as_a_%_of_the_activation_energy_of_diffusion": 9, "by_cell": {"cell 1": {"search": "On the potential, 220 starts, 100 shakes of the lower sites and 292 rough paths gave sites at 138 places over 1 Å apart, and 43 saddles. No saddles were found to join 1 of the paths that were refined, which count by their highest points. In its further search for the lowest site, 802 starts had the guest in a host atom's place, and that atom in a hole beside it.", "solution_energy_eV": {"r²SCAN": -1.09, "PBEsol": -1.19, "RPBE": -1.02}, "activation_energy_of_permeation_eV": {"r²SCAN": 1.84, "PBEsol": 1.8, "RPBE": 1.72}, "activation_energy_of_diffusion_eV": {"r²SCAN": 2.93, "PBEsol": 2.98, "RPBE": 2.74}, "r²SCAN": {"lowest_site": {"neighbours_Å": "W 2.14, W 2.14, W 2.17, W 2.26, W 2.29, W 2.42, W 2.43", "charge_e": -1.58, "cell's_moment_μB": {"with_the_guest": 0.0, "glass_alone": 0.0}, "wavenumbers_per_cm": "416, 594, 635", "partial_volume_Å³": 3.0, "estimated_change_at_a_relaxed_volume_eV": -0.03, "host's_largest_move_Å": "W 0.26", "without_the_guest": "the glass relaxes back", "atoms_near": "W 0.87 -0.86 1.75; W -0.40 1.20 -1.72; W 0.59 -1.54 -1.42; W 0.67 1.99 0.84; W -1.87 1.08 0.76; W -1.69 -1.67 0.44; W 2.37 0.42 -0.32; N -2.42 1.42 -1.21; N -0.86 -3.04 -0.83"}, "highest_saddle": {"neighbours_Å": "W 1.93, W 1.98, W 2.18, W 2.23, W 2.36", "charge_e": -1.46, "cell's_moment_μB": {"with_the_guest": 0.0, "glass_alone": 0.0}, "wavenumbers_per_cm": "205i, 519, 952", "partial_volume_Å³": 7.4, "estimated_change_at_a_relaxed_volume_eV": -0.11, "host's_largest_move_Å": "W 0.48", "without_the_guest": "the glass relaxes back", "atoms_near": "W -1.01 -1.64 -0.13; W 0.76 1.76 0.52; W -0.73 0.35 -2.03; W 1.21 -1.12 1.50; W -1.14 0.22 2.05; W 1.91 -1.47 -1.41; N 2.23 0.80 1.57; N 0.14 2.43 -1.63; W -2.95 0.87 -0.21; W 1.87 1.36 -2.10"}, "total_energies_over_the_lowest_site's_on_the_searches'_settings_eV": {"an_even_sample_of_the_places": [["6 W", 1.07], ["6 W", 1.65], ["7 W", 2.08], ["5 W", 2.43], ["6 W", 2.64], ["5 W", 2.79], ["5 W", 3.0], ["6 W", 3.67], ["1 N, 4 W", 4.11], ["1 N, 4 W", 4.94]], "one_period_of_the_chain": [{"from": "7 W", "site_eV": 1.25, "jump_Å": 2.5, "through": "5 W", "converged_saddle_eV": 3.02}, {"from": "6 W", "site_eV": 1.07, "jump_Å": 0.1, "through": "6 W", "top_eV": 1.06}, {"from": "6 W", "site_eV": 0.81, "jump_Å": 1.4, "through": "4 W", "top_eV": 2.2}, {"from": "5 W", "site_eV": 2.01, "jump_Å": 2.4, "through": "4 W", "top_eV": 2.46}, {"from": "7 W", "site_eV": 1.25, "jump_Å": 1.9, "through": "5 W", "top_eV": 2.35}, {"from": "6 W", "site_eV": 2.37, "jump_Å": 1.1, "through": "5 W", "top_eV": 2.52}, {"from": "6 W", "site_eV": 1.74, "jump_Å": 2.0, "through": "4 W", "top_eV": 2.98}, {"from": "5 W", "site_eV": 2.02, "jump_Å": 1.3, "through": "4 W", "top_eV": 2.78}, {"from": "6 W", "site_eV": 1.62, "jump_Å": 1.7, "through": "4 W", "top_eV": 2.8}, {"from": "6 W", "site_eV": 2.03, "jump_Å": 1.8, "through": "4 W", "top_eV": 2.23}, {"from": "7 W", "site_eV": 0.11, "jump_Å": 2.4, "through": "5 W", "top_eV": 1.35}]}}}, "cell 2": {"search": "On the potential, 220 starts, 100 shakes of the lower sites and 415 rough paths gave sites at 148 places over 1 Å apart, and 53 saddles. No saddles were found to join 6 of the paths that were refined, which count by their highest points. In its further search for the lowest site, 809 starts had the guest in a host atom's place, and that atom in a hole beside it.", "solution_energy_eV": {"r²SCAN": -0.69, "PBEsol": -0.75, "RPBE": -0.64}, "activation_energy_of_permeation_eV": {"r²SCAN": 1.79, "PBEsol": 1.84, "RPBE": 1.7}, "activation_energy_of_diffusion_eV": {"r²SCAN": 2.48, "PBEsol": 2.59, "RPBE": 2.35}, "r²SCAN": {"lowest_site": {"neighbours_Å": "W 2.05, W 2.06, W 2.15, W 2.17, W 2.31, W 2.36", "charge_e": -1.53, "cell's_moment_μB": {"with_the_guest": 0.0, "glass_alone": 0.0}, "wavenumbers_per_cm": "384, 613, 764", "partial_volume_Å³": 4.2, "estimated_change_at_a_relaxed_volume_eV": -0.07, "host's_largest_move_Å": "N 4.05", "without_the_guest": "the glass relaxes to another state, at -0.13 eV on the searches' settings", "atoms_near": "W -0.14 0.86 -1.86; W -0.08 -1.05 1.77; W 0.41 1.79 1.12; W 1.04 -1.62 -1.00; W -1.67 -1.42 -0.74; W -2.18 0.70 0.56; N -1.90 1.81 -1.13; W 2.60 -0.07 1.56; N 0.78 -0.75 -3.05"}, "highest_saddle": {"neighbours_Å": "W 1.94, W 1.96, W 2.22, W 2.28, W 2.30", "charge_e": -1.5, "cell's_moment_μB": {"with_the_guest": 0.0, "glass_alone": 0.0}, "wavenumbers_per_cm": "115i, 531, 990", "partial_volume_Å³": 10.0, "estimated_change_at_a_relaxed_volume_eV": -0.16, "host's_largest_move_Å": "W 0.56", "without_the_guest": "the glass relaxes to another state, at +0.00 eV on the searches' settings", "atoms_near": "W 0.56 0.02 -1.86; W -0.52 -0.08 1.88; W -0.97 2.00 -0.14; W -0.01 -2.27 -0.14; W 2.10 -0.88 0.34; W -2.20 -0.84 -1.22; W 1.75 2.23 0.05; N -1.45 1.73 1.91; W -2.18 -2.13 1.38"}, "total_energies_over_the_lowest_site's_on_the_searches'_settings_eV": {"an_even_sample_of_the_places": [["6 W", 0.62], ["5 W", 1.54], ["6 W", 1.84], ["6 W", 1.99], ["5 W", 2.38], ["6 W", 2.51], ["6 W", 2.69], ["5 W", 3.24], ["1 N, 5 W", 3.79], ["1 N, 4 W", 4.11]], "one_period_of_the_chain": [{"from": "5 W", "site_eV": 1.4, "jump_Å": 2.5, "through": "5 W", "converged_saddle_eV": 2.5}, {"from": "6 W", "site_eV": 1.29, "jump_Å": 1.0, "through": "6 W", "top_eV": 2.18}, {"from": "6 W", "site_eV": 2.0, "jump_Å": 1.0, "through": "5 W", "top_eV": 2.16}, {"from": "6 W", "site_eV": 1.68, "jump_Å": 0.2, "through": "6 W", "top_eV": 2.28}, {"from": "6 W", "site_eV": 1.96, "jump_Å": 0.5, "through": "6 W", "top_eV": 2.13}, {"from": "5 W", "site_eV": 2.0, "jump_Å": 0.5, "through": "5 W", "top_eV": 2.01}, {"from": "6 W", "site_eV": 1.9, "jump_Å": 2.3, "through": "5 W", "top_eV": 2.31}, {"from": "6 W", "site_eV": 0.86, "jump_Å": 1.8, "through": "5 W", "top_eV": 2.66}, {"from": "7 W", "site_eV": 1.6, "jump_Å": 1.5, "through": "5 W", "top_eV": 2.18}, {"from": "6 W", "site_eV": 1.82, "jump_Å": 1.1, "through": "5 W", "top_eV": 2.11}, {"from": "6 W", "site_eV": 1.99, "jump_Å": 1.8, "through": "4 W", "top_eV": 2.5}, {"from": "6 W", "site_eV": 0.55, "jump_Å": 1.4, "through": "5 W", "top_eV": 1.63}, {"from": "5 W", "site_eV": 1.44, "jump_Å": 2.2, "through": "5 W", "rough_path's_top_eV": 2.29}]}}}, "cell 3": {"search": "On the potential, 220 starts, 100 shakes of the lower sites and 216 rough paths gave sites at 154 places over 1 Å apart, and 31 saddles. In its further search for the lowest site, 803 starts had the guest in a host atom's place, and that atom in a hole beside it.", "solution_energy_eV": {"r²SCAN": -0.75, "PBEsol": -0.87, "RPBE": -0.64}, "activation_energy_of_permeation_eV": {"r²SCAN": 1.08, "PBEsol": 0.97, "RPBE": 1.04}, "activation_energy_of_diffusion_eV": {"r²SCAN": 1.82, "PBEsol": 1.83, "RPBE": 1.68}, "r²SCAN": {"lowest_site": {"neighbours_Å": "W 2.09, W 2.17, W 2.18, W 2.28, W 2.33, W 2.37, W 2.43", "charge_e": -1.59, "cell's_moment_μB": {"with_the_guest": 0.0, "glass_alone": 0.0}, "wavenumbers_per_cm": "402, 569, 661", "partial_volume_Å³": 3.5, "estimated_change_at_a_relaxed_volume_eV": -0.04, "host's_largest_move_Å": "N 1.29", "without_the_guest": "the glass relaxes to another state, at +0.30 eV on the searches' settings", "atoms_near": "W 1.01 0.85 1.62; W 0.86 0.72 -1.86; W -1.55 -0.99 -1.17; W -1.98 0.27 1.10; W -0.39 -1.81 1.41; W -0.72 2.24 -0.25; W 1.14 -1.98 -0.83; N 2.47 -0.58 -1.63; N 0.79 2.74 -1.68"}, "highest_saddle": {"neighbours_Å": "W 2.01, W 2.07, W 2.24, W 2.24, W 2.54", "charge_e": -1.32, "cell's_moment_μB": {"with_the_guest": 0.0, "glass_alone": 0.0}, "wavenumbers_per_cm": "263i, 589, 685", "partial_volume_Å³": 4.2, "estimated_change_at_a_relaxed_volume_eV": -0.05, "host's_largest_move_Å": "W 0.48", "without_the_guest": "the glass relaxes to another state, at +0.03 eV on the searches' settings", "atoms_near": "W -1.16 -1.59 0.43; W 1.51 0.03 1.41; W 1.51 0.84 -1.43; W -0.96 -0.18 -2.02; N -0.50 1.79 -1.45; W -2.05 1.49 0.10; W -1.02 0.52 2.34; W 0.99 -1.97 -1.82; N 3.01 0.55 -0.02"}, "total_energies_over_the_lowest_site's_on_the_searches'_settings_eV": {"an_even_sample_of_the_places": [["6 W", 0.73], ["6 W", 1.08], ["5 W", 1.61], ["6 W", 1.32], ["5 W", 2.1], ["6 W", 2.37], ["6 W", 2.85], ["5 W", 3.08], ["6 W", 3.46], ["2 N, 3 W", 4.73]], "one_period_of_the_chain": [{"from": "1 N, 6 W", "site_eV": 2.13, "jump_Å": 1.6, "through": "1 N, 6 W", "converged_saddle_eV": 1.92}, {"from": "6 W", "site_eV": 1.09, "jump_Å": 1.2, "through": "6 W", "top_eV": 1.55}, {"from": "6 W", "site_eV": 1.36, "jump_Å": 1.8, "through": "4 W", "top_eV": 1.95}, {"from": "7 W", "site_eV": 0.56, "jump_Å": 1.7, "through": "6 W", "top_eV": 1.65}, {"from": "6 W", "site_eV": 1.32, "jump_Å": 2.0, "through": "4 W", "top_eV": 2.17}, {"from": "1 N, 5 W", "site_eV": 1.84, "jump_Å": 0.0, "through": "1 N, 5 W", "top_eV": 1.89}, {"from": "1 N, 5 W", "site_eV": 1.92, "jump_Å": 1.6, "through": "1 N, 6 W", "converged_saddle_eV": 1.78}, {"from": "5 W", "site_eV": 0.53, "jump_Å": 2.4, "through": "5 W", "top_eV": 1.66}, {"from": "5 W", "site_eV": 0.7, "jump_Å": 1.2, "saddle": "none on the potential"}, {"from": "5 W", "site_eV": 1.9, "jump_Å": 1.6, "through": "4 W", "top_eV": 1.89}, {"from": "6 W", "site_eV": 0.73, "jump_Å": 0.8, "through": "5 W", "top_eV": 1.25}, {"from": "6 W", "site_eV": 1.19, "jump_Å": 1.3, "through": "4 W", "top_eV": 1.68}, {"from": "5 W", "site_eV": 0.85, "jump_Å": 2.1, "saddle": "none on the potential"}]}}}}, "doubts": ["Some of these results are doubtful; see the notes after them."], "notes_on_the_results": {"doubts": ["In cell 2, some or all of the glass's moves at the lowest site lead, without the guest, to a state 0.14 eV lower in r²SCAN. That energy counts from the lower glass, and the values that rest on it are unsure by as much.", "In cell 2, the guest at another site set off a fall of the glass's own, of 0.61 eV in r²SCAN on the searches' settings, so this cell isn't fully settled. Counted from that lower glass, the site was less deep. That glass's own saddles weren't calculated, so the activation energies are unsure by about as much as the fall.", "In cell 2, at the lowest site one of the host's N atoms has moved 4.1 Å, to another place. The search can miss lower sites of that sort, and the way to this one wasn't calculated.", "In cell 3, the guest at another site set off a fall of the glass's own, of 0.72 eV in r²SCAN on the searches' settings, so this cell isn't fully settled. Counted from that lower glass, the site was less deep. That glass's own saddles weren't calculated, so the activation energies are unsure by about as much as the fall."]}, "run_times": ["r²SCAN relaxation of the glass alone, in VASP, 3 runs (100 atoms): 250 to 698 s each on 16 vCPUs (AMD EPYC, Intel Xeon).", "a map of the guest's sites and hops on the learned potential PET-MAD-S 1.6, 3 runs (101 atoms): 2,040 to 3,297 s each on 32 vCPUs (Intel Xeon).", "r²SCAN single points, relaxations and vibrations at the guest's sites, in VASP, 7 runs (101 atoms): 505 to 2,814 s each on 32 vCPUs (AMD EPYC, Intel Xeon).", "final r²SCAN single point without spin, in VASP, 12 runs (100 to 101 atoms): 711 to 2,457 s each on 32 vCPUs (AMD EPYC, Intel Xeon).", "final r²SCAN single point with spin, in VASP, 3 runs (100 atoms): 1,905 to 3,419 s each on 32 vCPUs (AMD EPYC, Intel Xeon).", "r²SCAN single points with and without spin, in VASP, 9 runs (100 to 101 atoms): 466 to 788 s each on 16 vCPUs (AMD EPYC, Intel Xeon).", "final PBEsol single point without spin, in VASP, 12 runs (100 to 101 atoms): 482 to 1,094 s each on 32 vCPUs (AMD EPYC, Intel Xeon).", "final RPBE single point without spin, in VASP, 12 runs (100 to 101 atoms): 726 to 1,211 s each on 32 vCPUs (AMD EPYC, Intel Xeon).", "r²SCAN relaxation of the glass with its guest taken out, in VASP, 12 runs (100 atoms): 316 to 1,429 s each on 16 vCPUs (AMD EPYC, Intel Xeon).", "r²SCAN single points, saddles and vibrations along the guest's chains of hops, in VASP, 3 runs (101 atoms): 4,548 to 7,421 s each on 32 vCPUs (AMD EPYC, Intel Xeon).", "the guest in the host's atoms' places, on the learned potential PET-MAD-S 1.6, 3 runs (101 atoms): 1,301 to 1,709 s each on 32 vCPUs (AMD EPYC).", "r²SCAN single points of the guest's gas or crystal, in VASP (2 atoms): 66 s on 16 vCPUs (AMD EPYC).", "PBEsol single points of the guest's gas or crystal, in VASP (2 atoms): 42 s on 16 vCPUs (AMD EPYC).", "RPBE single points of the guest's gas or crystal, in VASP (2 atoms): 51 s on 16 vCPUs (AMD EPYC)."]}